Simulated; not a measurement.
{"formula": "Co3GaSn5", "space_group": "C2/m", "property": "relaxed structure and formation energy", "method": {"name": "r²SCAN", "program": "dft", "known_error": "On magnetic metals in our tests, it missed measured formation enthalpies by 0.08 eV per atom and volumes by 2% on average. Its competing phases and elements may have used any of our builds. Put on one zero, their energies agreed within 0.13 meV per atom in nine of ten, but about one magnetic run in fifty ended in another state."}, "notes": ["A learned potential took the relaxation's first steps, and DFT finished it. No distortion of lower symmetry was looked for, except any that an order of spins or orbitals brings, so the crystal may be unstable against one.", "The values with spin–orbit coupling rest on a further run, with no atom moved and the spins started along c. All the others leave it out.", "The hull is built from a list of measured and predicted phases of these elements, in the same method. Most of those were relaxed by a learned potential and then loosely by DFT, which in a few left the potential's cell as it was.", "In our tests the cohesive energies of 22 transition metals missed by 0.4 eV per atom on average, and a compound carries its elements' errors in proportion.", "The states at the Fermi level are averaged over about 0.1 eV.", "A label such as Co1 counts that element's sites, in the structure's order.", "Our list of phases has no other structure of this formula, so none was compared.", "r²SCAN puts the magnetic metals Cr, Fe and Co too low in energy beside many of their compounds, so one that has been made can seem unstable, most of all where that element is among its competing phases. In our tests, the formation energies of CoSb, Co₂P, Zr₂Co, HfCo₂, FeGe, FeSi and Cr₃Si lay about 0.1 to 0.2 eV per atom above measured ones, but those of Pt's alloys with Cr or Fe (CrPt₃, FePt, FePt₃ and Fe₃Pt) lay about as far below. r²SCAN puts grey tin, the reference for Sn, about 0.1 eV per atom too far below white tin, the metal (against the real difference in Mehl et al., arXiv:2010.07168). So a metal's formation energy can be about 0.1 eV too high for each Sn atom, as our fit to measured intermetallics also finds, with a wide scatter. That changes its energy above the hull only where elemental Sn is a competing phase.", "r²SCAN can give a metal moments that are too large, or that the real one lacks, and can choose the wrong order."], "structure": {"cell": {"a": 10.838, "b": 8.725, "c": 9.193, "beta": 121.56}, "sites": [["Co", "2a", 0, 0, 0], ["Co", "2c", 0, 0, 0.5], ["Co", "4i", 0.304, 0, 0.3096], ["Co", "4i", 0.3381, 0, 0.8272], ["Ga", "4i", 0.0849, 0, 0.3057], ["Sn", "4g", 0, 0.281, 0], ["Sn", "4i", 0.2316, 0, 0.0077], ["Sn", "4i", 0.437, 0, 0.6321], ["Sn", "8j", 0.1706, 0.2182, 0.6568]], "relaxed_in": "r²SCAN", "before_relaxation": {"source": "a calculated one from the Alexandria database", "space_group": "C2/m", "cell": {"a": 10.936, "b": 8.766, "c": 9.255, "beta": 121.54}, "sites": [["Co", "2a", 0, 0, 0], ["Co", "2c", 0, 0, 0.5], ["Co", "4i", 0.304, 0, 0.3094], ["Co", "4i", 0.3393, 0, 0.8276], ["Ga", "4i", 0.0848, 0, 0.3071], ["Sn", "4g", 0, 0.2818, 0], ["Sn", "4i", 0.2321, 0, 0.0065], ["Sn", "4i", 0.4372, 0, 0.6337], ["Sn", "8j", 0.1712, 0.2163, 0.6554]]}}, "values": {"formation_energy_eV_per_atom": 0.081, "energy_above_hull_meV_per_atom": 123, "cohesive_energy_eV_per_atom": 3.62, "band_gap_eV": 0.0, "states_at_fermi_level_per_eV_per_atom": 0.23, "unenhanced_sommerfeld_coefficient_mJ_per_K2_per_mol_of_atoms": 0.54, "density_g_per_cm3": 7.53, "volume_Å3_per_atom": 20.58, "magnetic_order": "ferromagnetic", "kind_of_order_is_decided_in_this_method": true, "net_moment_μB_per_formula_unit": 1.14, "formation_energy_with_spin_orbit_eV_per_atom": 0.082, "band_gap_with_spin_orbit_eV": 0.0, "states_at_fermi_level_with_spin_orbit_per_eV_per_atom": 0.23, "dimensions_of_bonding": 3, "is_polar": false, "nearest_neighbours_Å": {"Co–Ga": 2.36, "Co–Sn": 2.45}, "neighbours": {"Co1": "4 Sn (2 at 2.45 and 2 at 2.47 Å) and 2 Ga at 2.46 Å", "Co2": "2 Ga at 2.40 Å and 4 Sn at 2.52 Å", "Co3": "1 Ga at 2.36 Å and 5 Sn at 2.46 to 2.57 Å", "Co4": "6 Sn (1 at 2.47, 2 at 2.52 and 3 at 2.53 Å) [octahedron, angles 82 to 99°]", "Ga": "3 Co (1 at 2.36, 1 at 2.40 and 1 at 2.46 Å) and 1 Sn at 3.12 Å", "Sn1 and Sn4": "3 Co at 2.45 to 2.53 Å", "Sn2": "3 Co (1 at 2.46 and 2 at 2.47 Å) and 1 Ga at 3.12 Å", "Sn3": "3 Co (2 at 2.53 and 1 at 2.57 Å) [distorted trigonal plane]"}, "shortest_distances_of_other_pairs_Å": {"Co–Co": 3.02, "Sn–Sn": 3.29}, "lowest_mixture_of_other_formulas": [{"formula": "Sn", "share_of_atoms": 0.556}, {"formula": "CoGa", "space_group": "Pm-3m", "share_of_atoms": 0.222, "formation_energy_eV_per_atom": -0.189, "structure_is_from": "the Materials Project"}, {"formula": "Co", "share_of_atoms": 0.222}], "energy_above_that_mixture_meV_per_atom": 123}, "notes_on_the_results": {"notes": ["The formation energy is relative to ferromagnetic fcc Co (lower in r²SCAN than its usual form), α-Ga and grey Sn.", "Its electrons could fill whole bands, but these overlap the next by at least 1.17 eV."]}, "run_times": {"relaxation_and_ground_state": ["The learned potential PET-OMat, first guess at the structure, which DFT may not use (18 atoms): 10 s on 4 vCPUs (AMD EPYC).", "r²SCAN single point, 9 runs: from 16 s (18 atoms, 100 k-points, light settings) to 2.6 min (36 atoms, 48 k-points, spin-polarised, light settings) on 4 vCPUs, summing to 9.9 min.", "r²SCAN single point, 2 runs (spin-polarised): 53 s (36 atoms, 48 k-points, light settings) and 2.1 min (18 atoms, 300 k-points) on 16 vCPUs (Intel Xeon).", "r²SCAN single point (36 atoms, 150 k-points, spin-polarised): 8 s on one H100 GPU.", "r²SCAN relaxation, 2 runs (spin-polarised): 2.0 min (18 atoms, 120 k-points, 6 steps) and 8.0 min (36 atoms, 150 k-points, 4 steps) on 16 vCPUs (Intel Xeon).", "r²SCAN single point, 3 runs (spin-polarised, light settings): from 10 s to 1.8 min (both of those: 36 atoms, 48 k-points) on one H100 GPU, summing to 2.6 min.", "r²SCAN single point, 4 runs (spin-polarised, light settings): from 2.8 min (36 atoms, 50 k-points) to 17 min (18 atoms, 100 k-points) on 4 vCPUs, summing to 38 min.", "r²SCAN single point, 4 runs (spin-polarised, light settings): from 2.1 min to 25 min (both of those: 36 atoms, 48 k-points) on 16 vCPUs, summing to 43 min.", "r²SCAN single point with band energies (18 atoms, 300 k-points, bands at 164 k-points, spin-polarised): 63 s on 16 vCPUs (AMD EPYC).", "r²SCAN single point with density of states (18 atoms, 60 k-points, 480-point k-mesh for the density of states, spin-polarised): 47 s on 16 vCPUs (Intel Xeon).", "r²SCAN+SOC single point with density of states (18 atoms, 60 k-points, 480-point k-mesh for the density of states): 49 s on one H100 GPU.", "Together these used 19 vCPU-hours and 3.6 min of an H100."]}}